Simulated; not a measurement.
{"material": "amorphous SiO₂/largely crystalline HfO₂ with an oxide layer of 75% Nb and 25% Ge", "family": "dipole layers between amorphous silica and largely crystalline hafnia", "design": {"dopant": "Ge", "codopant": "Nb", "share": 75}, "added_cations_1e14_per_cm2": {"Ge": 1.81, "Nb": 5.44}, "method": "Learned potentials made this structure. NEP89 quenched the two films, and PET-MAD relaxed them, and then, with every mass set to 25 u, melted the middle of the stack at 5000 K, held it at 3200 K for 4.5 ps, cooled it to 1400 K in 9 ps and then to 100 K, and relaxed it. r²SCAN at 500 eV (PAW, Γ point, dipole correction) then relaxed it for up to 12 steps, towards 0.12 eV/Å. Atoms tagged 0 stayed where the potentials put them, and those tagged 2 moved as one body. The undoped stacks' and crystalline oxides' values were calculated beforehand in the DFT code, with the same PAW files. A threshold shift is the vacuum step of a blank, which is the same stack with a layer of HfO₂, less this stack's.", "check_against_measurements": "This method missed its check: for six elements, differences between mean shifts were 0.32 V off, where 0.25 was allowed and predicting no change gives 0.44. That supports a large change's direction, and not its size. The other quantities are unchecked. No measured shift was compared for Ge. No measured shift was compared for Nb.", "limits": "There is no silicon channel, gate metal or fixed charge, and the layer was put at the interface by hand. The potentials have no explicit long-range electrostatics. PET-MAD's energies favour large dipoles more than r²SCAN's do, so it probably exaggerates differences between layers. The slab's free faces can set its gap. The melt's height is fixed by an assumed volume for each oxide, which the added thickness mostly repeats.", "note": "This is one small glass. Its step scatters from glass to glass by 0.6 to 1.2 V, depending on the layer, so only the mean of many is a prediction. A state's shares are as the DFT code divides it among the atoms, and another division would give other shares.", "zero_of_the_shifts": "The blank only adds HfO₂ to HfO₂, which should shift nothing, yet its vacuum step lies 0.26 ± 0.05 V from that of the stack with no layer, for an unknown cause. So the zero of these shifts is unsure by about that much, and those from the blank were mostly more negative than the measured ones. This layer's mean shift is negative from the blank and positive from the stack with no layer, so the calculation doesn't show which way it moves a threshold.", "threshold_shift_of_all_cells_V": {"mean": -0.16, "standard_error": 0.061, "cells": 126, "mean_from_the_stack_with_no_layer": 0.1}, "r2SCAN": {"vacuum_step_hafnia_less_silica_eV": -2.054, "slab_gap_eV": 3.431, "highest_filled_state_shares": {"Si": 0.01, "O": 0.95, "Hf": 0.01, "Nb": 0.01, "Ge": 0.01}, "lowest_empty_state_shares": {"Si": 0.0, "O": 0.3, "Hf": 0.06, "Nb": 0.64, "Ge": 0.0}, "threshold_shift_V": 0.526, "largest_force_left_eV_per_angstrom": 0.074, "dopants": {"Ge": {"effective_coordination_number": 3.91, "oxygen_bond_angstrom": 1.743, "share_of_its_oxygens_on_Si": 0.12, "share_of_its_oxygens_on_Hf": 0.75}, "Nb": {"effective_coordination_number": 4.74, "oxygen_bond_angstrom": 1.919, "share_of_its_oxygens_on_Si": 0.08, "share_of_its_oxygens_on_Hf": 0.76}}, "Si_O_Si_bridges": 46, "oxygens_on_one_Si": 4, "O_O_bonds": 0}, "structure_from_the_learned_potentials": {"cell_angstrom": [10.5, 10.5, 30.0], "elements": "Si O O O O O O O O O Si O Si O O Si Si Si O O O O Si O O O O O Si O O Si O O O Si Si O O O O O O O O Si O Si O O Si Si Si O Si Si Si Si O O Si O O Si O O O Si O O Si O O O Hf Hf Hf O O Hf Hf O O O O Hf O O O Hf O O Hf O O O Hf O O Hf Hf Hf O Hf O O O O Hf O Hf O O O Hf Hf O O O O Hf O Hf O Hf O O O O Hf O O O O O O O Hf O O O O Hf Hf O O O O O Nb Nb O O Nb O Nb O O Nb O O O O Nb O Ge O O O Ge O", "tags": "101111111000101100001001001001001111110001001000101111111000110011000111211211111111222211121212121221211221222221112122212122121222112111211222111111111111111111111111111", "positions_angstrom": [[6.823, 4.25, 11.74], [1.604, 3.578, 8.806], [9.002, 1.815, 9.453], [10.046, 3.686, 10.724], [7.998, 5.299, 12.022], [8.469, 9.922, 10.231], [6.293, 9.698, 13.383], [5.9, 4.674, 10.465], [5.5, 9.42, 10.809], [5.848, 6.997, 9.169], [1.526, 3.075, 7.273], [8.261, 9.441, 5.542], [9.043, 2.453, 10.914], [1.726, 1.472, 7.208], [4.346, 3.885, 15.132], [0.947, 6.71, 11.218], [8.939, 3.014, 6.188], [4.393, 4.19, 7.215], [9.164, 0.213, 7.665], [5.529, 4.785, 6.157], [3.841, 0.947, 10.765], [5.599, 0.946, 6.371], [9.341, 0.075, 6.048], [9.26, 9.358, 12.644], [7.541, 5.536, 7.727], [2.897, 3.779, 6.61], [9.257, 7.867, 18.645], [0.413, 10.182, 5.786], [8.28, 0.438, 8.986], [2.064, 7.272, 12.254], [4.138, 5.215, 8.448], [7.196, 8.347, 6.174], [1.451, 5.224, 10.872], [7.25, 7.74, 11.932], [0.535, 9.99, 10.568], [9.642, 10.243, 11.366], [1.45, 9.042, 9.607], [8.041, 9.644, 16.881], [1.435, 9.415, 8.026], [3.192, 10.084, 6.138], [8.231, 4.339, 5.485], [9.603, 1.281, 11.884], [5.116, 2.912, 7.911], [6.744, 0.899, 8.701], [8.45, 6.76, 9.848], [7.1, 5.345, 6.167], [7.702, 2.66, 7.212], [7.386, 6.855, 8.67], [2.963, 9.102, 10.154], [7.171, 6.848, 5.487], [1.128, 3.744, 10.356], [4.952, 5.764, 9.716], [2.958, 1.68, 11.949], [7.565, 2.862, 11.415], [4.247, 10.064, 9.997], [8.429, 6.735, 11.466], [5.95, 8.665, 12.175], [1.708, 10.411, 6.769], [7.702, 8.119, 7.704], [9.097, 1.572, 5.396], [4.428, 4.014, 13.519], [3.97, 2.035, 17.426], [4.488, 10.1, 8.367], [6.295, 1.896, 7.509], [0.931, 7.53, 9.814], [3.926, 2.708, 12.752], [5.653, 8.899, 6.192], [4.717, 10.113, 6.757], [10.487, 3.394, 6.699], [1.865, 2.594, 11.191], [3.577, 6.715, 12.269], [3.91, 6.361, 10.738], [4.727, 5.975, 24.603], [8.962, 6.185, 20.512], [7.875, 7.607, 16.815], [6.166, 9.478, 23.076], [0.003, 0.656, 20.192], [1.322, 7.641, 19.064], [1.619, 1.374, 16.216], [7.261, 0.877, 20.422], [2.644, 7.454, 20.512], [1.073, 9.694, 21.015], [2.054, 8.872, 16.528], [7.415, 1.212, 18.404], [2.286, 5.977, 24.552], [0.916, 2.478, 23.071], [9.978, 9.477, 24.603], [5.051, 0.728, 22.785], [6.741, 7.877, 18.786], [8.378, 4.152, 20.616], [6.426, 9.408, 20.892], [10.3, 7.728, 22.789], [1.972, 10.393, 14.854], [5.052, 7.726, 22.79], [7.084, 4.224, 19.143], [10.302, 4.228, 22.787], [2.068, 4.052, 20.354], [2.286, 2.478, 24.545], [2.1, 0.78, 19.076], [8.832, 4.226, 24.18], [6.169, 2.477, 23.081], [8.106, 4.148, 17.402], [9.978, 5.977, 24.603], [8.009, 8.006, 20.366], [6.264, 3.216, 16.929], [5.052, 4.226, 22.789], [2.327, 0.725, 22.589], [3.552, 5.604, 20.552], [0.917, 5.978, 23.077], [2.286, 9.481, 24.55], [3.579, 4.225, 24.177], [7.537, 2.48, 24.559], [7.58, 4.223, 22.596], [6.399, 2.694, 21.011], [3.276, 0.805, 20.661], [5.222, 4.38, 20.238], [7.579, 0.732, 22.596], [1.088, 2.34, 20.99], [7.578, 7.727, 22.595], [4.727, 9.476, 24.6], [3.58, 0.725, 24.175], [8.944, 2.128, 20.564], [6.166, 5.976, 23.079], [1.815, 3.453, 18.472], [3.581, 7.726, 24.178], [7.536, 9.48, 24.55], [1.026, 8.829, 14.123], [2.329, 4.229, 22.591], [3.81, 7.646, 18.733], [8.831, 7.726, 24.179], [9.98, 2.476, 24.6], [10.3, 0.726, 22.785], [8.832, 9.934, 20.404], [1.06, 5.84, 20.8], [4.727, 2.474, 24.604], [6.42, 0.934, 15.71], [9.062, 5.923, 17.214], [5.167, 9.106, 19.139], [7.537, 5.978, 24.552], [8.903, 2.578, 16.484], [6.155, 8.037, 15.765], [2.329, 7.727, 22.594], [0.916, 9.477, 23.075], [8.832, 0.727, 24.18], [8.915, 7.824, 15.104], [3.623, 5.366, 13.152], [5.155, 0.72, 19.571], [3.735, 2.851, 20.591], [10.18, 0.601, 18.209], [9.052, 0.701, 16.782], [10.266, 6.274, 18.796], [6.313, 5.84, 21.028], [4.697, 7.779, 12.754], [5.009, 4.915, 16.596], [6.744, 5.652, 16.557], [5.727, 1.418, 17.436], [9.69, 4.327, 18.998], [3.789, 6.368, 16.305], [5.683, 9.708, 15.204], [2.265, 0.75, 13.068], [9.944, 0.07, 15.195], [1.09, 6.011, 17.323], [5.157, 9.969, 17.327], [2.448, 7.328, 17.311], [3.713, 9.288, 20.646], [9.829, 8.999, 14.254], [4.542, 4.649, 18.344], [5.981, 4.185, 13.104], [3.908, 9.921, 14.888], [2.233, 1.951, 17.704], [9.983, 6.881, 11.912]]}, "structure_after_r2SCAN": {"cell_angstrom": [10.5, 10.5, 30.0], "elements": "Si O O O O O O O O O Si O Si O O Si Si Si O O O O Si O O O O O Si O O Si O O O Si Si O O O O O O O O Si O Si O O Si Si Si O Si Si Si Si O O Si O O Si O O O Si O O Si O O O Hf Hf Hf O O Hf Hf O O O O Hf O O O Hf O O Hf O O O Hf O O Hf Hf Hf O Hf O O O O Hf O Hf O O O Hf Hf O O O O Hf O Hf O Hf O O O O Hf O O O O O O O Hf O O O O Hf Hf O O O O O Nb Nb O O Nb O Nb O O Nb O O O O Nb O Ge O O O Ge O", "tags": "101111111000101100001001001001001111110001001000101111111000110011000111211211111111222211121212121221211221222221112122212122121222112111211222111111111111111111111111111", "positions_angstrom": [[6.855, 4.27, 11.717], [1.604, 3.578, 8.806], [8.994, 1.821, 9.453], [10.067, 3.69, 10.717], [8.032, 5.314, 11.998], [8.501, 9.932, 10.238], [6.407, 9.766, 13.281], [5.924, 4.671, 10.443], [5.542, 9.431, 10.764], [5.848, 6.997, 9.169], [1.526, 3.075, 7.273], [8.261, 9.441, 5.542], [9.054, 2.468, 10.908], [1.726, 1.472, 7.208], [4.474, 3.962, 15.141], [0.987, 6.724, 11.209], [8.939, 3.014, 6.188], [4.393, 4.19, 7.215], [9.164, 0.213, 7.665], [5.529, 4.785, 6.157], [3.917, 0.995, 10.748], [5.599, 0.946, 6.371], [9.341, 0.075, 6.048], [9.431, 9.371, 12.628], [7.541, 5.536, 7.727], [2.897, 3.779, 6.61], [9.58, 8.04, 18.56], [0.413, 10.182, 5.786], [8.28, 0.438, 8.986], [2.1, 7.286, 12.243], [4.138, 5.215, 8.448], [7.196, 8.347, 6.174], [1.475, 5.238, 10.855], [7.31, 7.765, 11.914], [0.581, 10.064, 10.526], [9.697, 10.28, 11.336], [1.482, 9.073, 9.605], [8.341, 9.81, 16.811], [1.435, 9.415, 8.026], [3.192, 10.084, 6.138], [8.231, 4.339, 5.485], [9.621, 1.305, 11.88], [5.116, 2.912, 7.911], [6.744, 0.899, 8.701], [8.474, 6.763, 9.83], [7.1, 5.345, 6.167], [7.702, 2.66, 7.212], [7.386, 6.855, 8.67], [2.986, 9.144, 10.175], [7.171, 6.848, 5.487], [1.144, 3.758, 10.349], [4.961, 5.76, 9.71], [3.031, 1.74, 11.916], [7.579, 2.87, 11.42], [4.278, 10.091, 9.99], [8.472, 6.746, 11.446], [6.009, 8.693, 12.126], [1.708, 10.411, 6.769], [7.702, 8.119, 7.704], [9.097, 1.572, 5.396], [4.481, 4.077, 13.521], [4.282, 2.178, 17.351], [4.488, 10.1, 8.367], [6.295, 1.896, 7.509], [0.959, 7.566, 9.824], [3.962, 2.784, 12.745], [5.653, 8.899, 6.192], [4.717, 10.113, 6.757], [10.487, 3.394, 6.699], [1.912, 2.627, 11.176], [3.62, 6.755, 12.27], [3.937, 6.353, 10.751], [5.115, 6.149, 24.519], [9.305, 6.356, 20.426], [8.12, 7.764, 16.738], [6.554, 9.652, 22.992], [0.363, 0.821, 20.116], [1.63, 7.76, 18.98], [1.876, 1.541, 16.168], [7.624, 1.052, 20.323], [2.972, 7.644, 20.415], [1.437, 9.85, 20.929], [2.318, 9.04, 16.516], [7.749, 1.386, 18.305], [2.674, 6.151, 24.468], [1.304, 2.651, 22.987], [10.366, 9.651, 24.519], [5.439, 0.902, 22.701], [7.054, 8.036, 18.722], [8.714, 4.325, 20.509], [6.778, 9.584, 20.808], [10.688, 7.901, 22.704], [2.167, 10.501, 14.83], [5.44, 7.9, 22.706], [7.413, 4.381, 19.033], [10.69, 4.402, 22.703], [2.425, 4.238, 20.274], [2.674, 2.651, 24.46], [2.445, 0.961, 19.006], [9.22, 4.399, 24.096], [6.557, 2.651, 22.997], [8.399, 4.296, 17.277], [10.366, 6.15, 24.519], [8.355, 8.173, 20.276], [6.572, 3.365, 16.799], [5.44, 4.4, 22.705], [2.715, 0.898, 22.505], [3.906, 5.796, 20.457], [1.305, 6.152, 22.993], [2.674, 9.654, 24.466], [3.967, 4.398, 24.093], [7.925, 2.654, 24.475], [7.968, 4.396, 22.512], [6.779, 2.876, 20.924], [3.645, 0.997, 20.574], [5.57, 4.558, 20.147], [7.967, 0.906, 22.512], [1.47, 2.513, 20.913], [7.966, 7.9, 22.511], [5.115, 9.65, 24.516], [3.968, 0.899, 24.091], [9.308, 2.293, 20.468], [6.554, 6.15, 22.995], [2.149, 3.631, 18.398], [3.969, 7.899, 24.094], [7.924, 9.654, 24.466], [1.295, 8.872, 14.117], [2.717, 4.402, 22.507], [4.118, 7.833, 18.641], [9.219, 7.9, 24.095], [10.368, 2.649, 24.516], [10.688, 0.9, 22.701], [9.185, 10.102, 20.319], [1.415, 5.998, 20.752], [5.115, 2.648, 24.519], [6.67, 1.073, 15.603], [9.341, 6.085, 17.129], [5.493, 9.27, 19.058], [7.925, 6.152, 24.468], [9.2, 2.703, 16.398], [6.419, 8.211, 15.696], [2.717, 7.9, 22.51], [1.304, 9.651, 22.991], [9.22, 0.9, 24.096], [9.187, 7.925, 15.072], [3.67, 5.432, 13.191], [5.511, 0.902, 19.494], [4.102, 3.039, 20.508], [10.508, 0.758, 18.144], [9.39, 0.844, 16.71], [10.563, 6.427, 18.672], [6.695, 5.992, 20.942], [4.75, 7.828, 12.728], [5.279, 5.04, 16.506], [7.009, 5.802, 16.461], [6.04, 1.571, 17.349], [10.011, 4.484, 18.897], [4.101, 6.524, 16.22], [5.9, 9.865, 15.113], [2.361, 0.79, 13.022], [10.26, 0.165, 15.118], [1.38, 6.167, 17.214], [5.45, 10.142, 17.261], [2.751, 7.474, 17.22], [4.062, 9.472, 20.568], [10.101, 9.074, 14.2], [4.855, 4.806, 18.266], [6.026, 4.247, 13.089], [4.117, 10.071, 14.855], [2.548, 2.125, 17.625], [10.022, 6.878, 11.901]]}, "run_times": ["melt and quench of 2 cells with the learned potential PET-MAD, 64 runs (171 atoms): 3,231 to 6,951 s each on 4 vCPUs (AMD EPYC).", "r²SCAN relaxation, 127 runs (171 atoms): 97 to 907 s each on 16 vCPUs (AMD EPYC, Intel Xeon).", "HSE06 single point, 4 runs (171 atoms): 388 to 1,281 s each on 16 vCPUs (AMD EPYC, Intel Xeon)."]}